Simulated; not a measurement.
{"formula": "Mn2Si", "space_group": "I4/mmm", "property": "magnetic ordering temperature, exchange couplings and magnons", "method": {"name": "r²SCAN linear response, with a classical Monte Carlo", "program": "The DFT code and UppASD 6.0.2"}, "notes": ["The spins are turned slightly, with all the electrons free to relax, and the energy is mapped on E = −Σ J e·e over pairs of unit vectors, so a positive J favours parallel spins.", "The model leaves out anisotropy, which can hold a collinear order against a small gain.", "The Curie–Weiss temperature is much rougher than an ordering temperature, and can have the wrong sign where couplings compete.", "A coupling's neighbours are the number of such pairs that an atom of its first site has, on average.", "The remaining notes are on the crystal's structure and ground state.", "r²SCAN can give a metal moments that are too large, or that the real one lacks, and can choose the wrong order."], "caution": "Some of these results are doubtful; see the notes after them.", "structure": {"cell": {"a": 2.642, "c": 10.293}, "sites": [["Mn", "4e", 0, 0, 0.3421], ["Si", "2a", 0, 0, 0]], "relaxed_in": "r²SCAN", "starting_structure": "a calculated one from the Alexandria database"}, "values": {"neel_temperature_K": null, "mean_field_temperature_K": null, "curie_weiss_temperature_K": -1880, "model_keeps_the_order": false, "magnon_bandwidth_meV": null, "mean_spins_with_what_they_induce_μB": {"Mn": 2.66}, "chief_couplings": [{"pair": "Mn–Mn", "distance_Å": 2.64, "neighbours": 4, "spins": "parallel", "J_meV": -64.0}, {"pair": "Mn–Mn", "distance_Å": 2.66, "neighbours": 4, "spins": "opposed", "J_meV": -40.1}, {"pair": "Mn–Mn", "distance_Å": 3.25, "neighbours": 1, "spins": "opposed", "J_meV": -55.0}, {"pair": "Mn–Mn", "distance_Å": 3.74, "neighbours": 4, "spins": "parallel", "J_meV": 32.8}, {"pair": "Mn–Mn", "distance_Å": 4.19, "neighbours": 4, "spins": "opposed", "J_meV": -24.8}, {"pair": "Mn–Mn", "distance_Å": 4.59, "neighbours": 8, "spins": "opposed", "J_meV": -18.4}]}, "measured": ["Measured on Mn2Si (phase not stated): Curie-Weiss temperature -5 K."], "ground_state": {"method": "r²SCAN", "program": "dft", "energy_above_hull_meV_per_atom": 141, "magnetic_order": "antiferromagnetic"}, "notes_on_the_results": {"notes": ["With all its spins parallel, the crystal lies 122 meV per spin above this order in r²SCAN, which is far less than in the model. So its spins don't follow the model, and none of these values can be relied on.", "In this calculation it is a metal.", "All of one atom's couplings add up to: Mn +200 meV. In such a sum each counts as positive where it favours this order. The model fades them out between 12 and 24 Å, and each sum is of the faded ones, though the chief couplings are given whole. Couplings that aren't listed change these sums markedly. In the model, parallel spins lie 343 meV per spin above this order, with the structure held.", "Cooled in UppASD, the model ends in a spiral or canted state, 100 meV per spin below this order. That gain is 49.9% of the cooled state's energy. In that state the Mn–Mn pairs at 2.64 Å that are parallel in this order have a mean cosine of −0.65, and the Mn–Mn pairs at 2.66 Å that are opposed in this order have a mean cosine of +0.17.", "In a classical Monte Carlo (UppASD) the cooled state orders at 988 K, against 1530 K in mean field. Since that state isn't the collinear order that was calculated, neither of its temperatures is given as a value. Couplings from small turns may not hold so far from the calculated order, so they suggest only that turning some spins would lower it.", "The response is on a k-mesh of 3,087 points, with a smearing of 0.1 eV.", "A metal's distant couplings converge slowly. In our test on 142 metals of up to 16 atoms, by the force theorem, a k-mesh 1.5 times as fine, with the couplings faded out by 36 Å, changed the mean-field temperature by a median 1%. It changed those stiffnesses and magnon speeds that we would give as values by a median 3%, and one in ten by over 14%, and it reversed the order's stability against small turns in 9 of the metals.", "The remaining notes are on the crystal's structure and ground state.", "The crystal's relaxation moved far from the starting structure.", "Another structure of this formula, one built by analogy with a form of Ni₂Si, in space group Pnma, lies 63 meV per atom below the crystal."]}, "run_times": {"this_property": ["r²SCAN single point (3 atoms, 400 k-points, spin-polarised, light settings): 7 s on 4 vCPUs (AMD EPYC).", "r²SCAN single point with exchange couplings (3 atoms, 3,087 k-points, spin-polarised): 8.6 min on 4 vCPUs (Intel Xeon).", "UppASD, classical Heisenberg Monte Carlo temperature scan with the model's ground state (2 spins and 3,217 couplings per cell, supercells of some thousands of spins): 20 min on 4 vCPUs (AMD EPYC).", "Together these used 1.9 vCPU-hours."]}}